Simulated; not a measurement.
{"formula": "RbNbO3", "space_group": "P4mm", "property": "point defect", "of": {"defect": "C on O's site", "site": ["O", "2c", 0.5, 0, 0.5974]}, "method": {"name": "DD-RSH-CAM supercell at one k-point, with the atoms held where r²SCAN left them after a search in PBEsol, and corrected for its size", "program": "VASP 6.6.1, with our DFT code for the band gap and the permittivities, and pydefect 0.10.1 for the correction", "known_error": "Four deep acceptors' levels were 0.4 to 1.2 eV deeper than measured."}, "notes": ["The remaining notes are on the crystal's structure and ground state.", "The measured crystal that matches it was made under high pressure, and may be only metastable at normal pressure.", "A real form can lie above another if it is made at high pressure or temperature. DFT can also misrank two forms, as r²SCAN puts rutile above anatase, and hcp Co above bcc.", "The gap in r²SCAN is typically 20 to 30% too narrow, by our tests."], "caution": "Some of these results are doubtful; see the notes after them.", "values": {"host_band_gap_eV": 4.61, "stable_charges": null, "transition_levels": [{"charges": "+4/+3", "above_valence_band_eV": 3.0, "below_conduction_band_eV": 1.61}, {"charges": "+3/+1", "above_valence_band_eV": null, "below_conduction_band_eV": null}, {"charges": "+1/-1", "above_valence_band_eV": null, "below_conduction_band_eV": null}, {"charges": "-1/-2", "above_valence_band_eV": 3.67, "below_conduction_band_eV": 0.94}]}, "structure": {"cell": {"a": 3.837, "c": 5.506}, "sites": [["Rb", "1a", 0, 0, 0], ["Nb", "1b", 0.5, 0.5, 0.5083], ["O", "1b", 0.5, 0.5, 0.1854], ["O", "2c", 0.5, 0, 0.5974]], "relaxed_in": "r²SCAN", "starting_structure": "a measured one from the Crystallography Open Database"}, "ground_state": {"method": "r²SCAN", "program": "our DFT code", "energy_above_hull_meV_per_atom": 19, "magnetic_order": "none"}, "notes_on_the_results": {"notes": ["Charges from +4 to −2 were calculated, in a supercell of 50 atoms whose images lie 10.2 Å apart. There, at one mean-value k-point, away from Γ, VASP relaxed 22 defect structures with PBEsol, and then, with r²SCAN, the best at each charge that the defect held. A relaxation stops, often at its first step in the second functional, once it is predicted to gain under 4 meV more in the first or 8 meV in the second, and that gain is counted. One that runs out of steps may have up to 50 meV left. The size correction (after Kumagai and Oba) uses a static permittivity of 6 to 42 by axis. Of two sites it is on the one that is lowest at a charge of −2, by 0.67 eV in PBEsol. Its other charges were started only there, and on another site its levels may differ.", "VASP then ran DD-RSH-CAM on seven of the defect's structures and on the perfect cell, with the atoms held. Those are the states that were stable in r²SCAN or might become so, and the hybrid hasn't tested any other charge. The valence-band top is the perfect cell's highest level, moved by r²SCAN's step from its k-point to the true top, and the gap of 4.6 eV is DD-RSH-CAM's by our DFT code. DD-RSH-CAM's share of exact exchange falls from 100% at short range to 26% at long range, which is the inverse of the crystal's electronic permittivity, and is half way between at 0.4 Å. Where a band edge is made of d levels whose shell isn't full, DD-RSH-CAM's gap can be far too wide: by 1 to 3 eV in the monoxides from MnO to NiO (Liu et al., 2020, J. Phys.: Condens. Matter 32, 015502). In our tests it is 0.7 eV too wide in TiO₂, whose shell is empty, and in LiCoO₂, whose cobalt has no moment, it is 6.5 eV where HSE06 gives 4.2.", "The study in r²SCAN has these doubts. The closed shell at a charge of +2 came out unstable beside a stable open one, from whose structure it wasn't started. So a lower form or spin of it may have been missed, and its energy and levels aren't settled. The closed shell at a charge of 0 came out unstable beside a stable open one, from whose structure it wasn't started. So a lower form or spin of it may have been missed, and its energy and levels aren't settled. That charge may be the lowest in mid-gap, so the energy there isn't settled. The hybrid ran only on its structures, so a level beside a charge of +2 and 0 isn't settled here either.", "As the Fermi level rises through the gap, the defect's charge seems to go from +4 to +3, then +1, then −1, then −2. (+4/+3) lies 3.00 eV above the valence-band top and 1.61 eV below the conduction-band bottom. (+3/+1) isn't settled, and came out 3.19 eV above the valence-band top and 1.42 eV below the conduction-band bottom. It takes more than one electron at once, but there the charge +2 lies 0.07 eV higher, so near that a negative U isn't shown. (+1/−1) isn't settled, and came out 3.51 eV above the valence-band top and 1.10 eV below the conduction-band bottom. It takes more than one electron at once (negative U), and there the charge 0 lies 0.29 eV higher. (−1/−2) lies 3.67 eV above the valence-band top and 0.94 eV below the conduction-band bottom.", "Counting from the valence-band top, the study from r²SCAN's energies, in HSE06's gap of 3.1 eV, has (+4/+3) at 1.92 eV; (+3/+1) at 1.96 eV; (+1/−1) at 2.37 eV; (−1/−2) at 2.53 eV. That puts (+4/+3) 1.14 eV, (+3/+1) 1.11 eV, (+1/−1) 0.70 eV and (−1/−2) 0.53 eV below HSE06's conduction-band bottom. Not all of that study's levels are settled.", "At a charge of −2, it has 2 Nb at 1.94 Å, where O had 2 Nb at 1.98 Å. At a charge of −1, with one unpaired electron and 50% of the atoms' spin on one C, it has 2 Nb at 2.03 Å and 2 Rb at 2.96 Å, where O had 2 Nb at 1.98 Å and 2 Rb at 2.93 Å. At a charge of +1, with one unpaired electron and 69% of the atoms' spin on one C and one O, it has 1 O at 1.37 Å and 1 Nb at 2.09 Å, where O had 2 Nb at 1.98 Å (of which 1 Nb is now 2.20 Å away), and lies 0.7 Å off the site, and one O atom has moved 0.8 Å towards the defect's site. At a charge of +3, with one unpaired electron and 43% of the atoms' spin on one C, it has 2 O at 1.35 Å and 1 Nb at 2.12 Å, where O had 2 Nb at 1.98 Å (of which 1 Nb is now 2.74 Å away), and lies 1.0 Å off the site, and one O atom has moved 1.1 Å towards the defect's site. At a charge of +4, it has 2 O at 1.30 Å, where O had 2 Nb at 1.98 Å (of which 2 Nb are now 2.34 to 2.57 Å away), and lies 1.0 Å off the site, and 2 O atoms have moved 0.7 to 0.9 Å towards the defect's site.", "At a charge of +2, DD-RSH-CAM leaves a force of 1.6 eV/Å, net of any in the perfect cell, on an atom of a localised state that misses being stable by 0.07 eV, so that state might gain up to some tenths of an eV by relaxing.", "No charge more positive than +4 was calculated, though it may reach one, so a level may be missing. Only the nearest neighbours are listed, so longer bonds may be left out.", "The remaining notes are on the crystal's structure and ground state.", "The crystal's relaxation moved far from the starting structure.", "Its volume ends 17% larger and its cell's c ends 28% longer than in the measured structure from which it began, which is beyond the usual error.", "The crystal lies 19 meV per atom above another structure of this formula, a measured one (COD 1530739) in space group P-1."]}, "run_times": {"this_property": ["Our DFT code, r²SCAN DFPT permittivity and Born charges with their ground state (5 atoms, 100 k-points, further k-points of its own for the field's response): 26 s on 4 vCPUs (Intel Xeon).", "Our DFT code, RPA@r²SCAN dielectric matrix at one q-point with its ground state (5 atoms, 4 k-points, 728 empty bands, 150 eV screening cutoff): 12 s on 4 vCPUs (Intel Xeon).", "Our DFT code, DD-RSH-CAM single point (5 atoms, 108 k-points): 15 s on 16 vCPUs (Intel Xeon).", "Our DFT code, DD-RSH-CAM's screened stand-in single point with band energies (5 atoms, 108 k-points, bands at 2 k-points): 17 s on 16 vCPUs (Intel Xeon).", "Our DFT code, r²SCAN single point (5 atoms, 100 k-points): 6 s on 4 vCPUs (Intel Xeon).", "Our DFT code, HSE06 single point with band energies (5 atoms, 108 k-points, bands at 2 k-points): 11 s on 16 vCPUs (AMD EPYC).", "Our DFT code, r²SCAN single point with band energies (5 atoms, 216 k-points, bands at 4 k-points): 11 s on 4 vCPUs (Intel Xeon).", "Our DFT code, r²SCAN DFPT Γ-point phonons, permittivity and Born charges with their ground state (5 atoms, 100 k-points, further k-points of its own for the field's response): 63 s on 4 vCPUs (Intel Xeon).", "pydefect, finite-size charge corrections, 31 runs: 1 to 3 s each on 4 vCPUs, summing to 64 s.", "Its runs, timed or not, include those on the perfect crystal, and the semilocal search for the defect's structures."]}}